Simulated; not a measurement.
{"formula": "RbCuPdS5", "space_group": "P2_1/m", "property": "spin–orbit splittings at the band edges", "method": {"name": "r²SCAN with spin–orbit coupling", "program": "dft", "known_error": "In our tests on 11 semiconductors with no atom heavier than tellurium, r²SCAN's split-off energies were typically 5% under the measured ones (in Carrier and Wei, arXiv:cond-mat/0403409), while its gaps are usually too narrow, and its spin splittings have had only one test against measurement (Sakano et al., arXiv:1205.3005)."}, "notes": ["The bands, and so the gap, were made self-consistent with spin–orbit coupling, with no atom moved.", "The crystal has an inversion, which with time reversal keeps every level twofold, so no band's spins are split.", "Coordinates of k are in the reciprocal axes of the conventional cell.", "The remaining notes are on the crystal's structure and ground state.", "r²SCAN puts Cu's and Ag's filled d levels too high, so such a compound's gap is typically 0.6 to 1.1 eV too narrow, and can close."], "structure": {"cell": {"a": 6.123, "b": 6.813, "c": 8.709, "beta": 101.57}, "sites": [["Rb", "2e", 0.2308, 0.25, 0.4442], ["Cu", "2e", 0.4155, 0.25, 0.8894], ["Pd", "2a", 0, 0, 0], ["S", "2e", 0.5638, 0.25, 0.1535], ["S", "2e", 0.7822, 0.25, 0.6194], ["S", "2e", 0.7815, 0.25, 0.8536], ["S", "4f", 0.2113, 0.5149, 0.8007]], "relaxed_in": "r²SCAN", "starting_structure": "a guess, made by putting other elements into another crystal's structure, and relaxing or resizing it with learned potentials"}, "values": {"r²SCAN_gap_without_the_coupling_eV": 1.28, "r²SCAN_gap_with_the_coupling_eV": 1.28, "valence_top_at": "near k = (0.5, 0.33, 0)", "conduction_bottom_at": "near k = (0.5, 0.42, −0.5)", "valence_spin_splitting_meV": 0, "valence_spin_splitting_coefficient_α_eV_Å": 0, "conduction_spin_splitting_meV": 0, "conduction_spin_splitting_coefficient_α_eV_Å": 0}, "ground_state": {"method": "r²SCAN", "program": "dft", "energy_above_hull_meV_per_atom": 0, "magnetic_order": "none"}, "notes_on_the_results": {"notes": ["Without the coupling, neither edge is a threefold level that lies clear of the other bands, so no split-off energy is given."]}, "run_times": {"this_property": ["r²SCAN+SOC single point with band energies (16 atoms, 24 k-points, with a search for the band edges over many further k-points): 14 s on 16 vCPUs (AMD EPYC)."]}}